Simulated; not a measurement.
{"formula": "C16H28Cl2F6P2Pd", "space_group": "P-1", "property": "refractive index and optical absorption", "method": {"name": "r²SCAN+rVV10 by independent particles, moved to HSE06's gap, without excitons, local fields, phonons or spin–orbit coupling", "program": "dft", "known_error": "In our tests on three crystals of molecules or rare-gas atoms the refractive index was 6 to 9% too high, partly because their relaxed cells are denser than the measured ones."}, "notes": ["If this gap lies between the filled and the empty d levels of Pd, excitations within that shell can absorb light far below it.", "The onsets rest on HSE06's gap, which is too narrow in such crystals, and leave out excitons, which lower a real edge and so take back much of that error, or reverse it. In our two tests, that gap lay 0.3 and 0.4 eV above the measured edge of absorption.", "Coordinates of k are in the reciprocal axes of the conventional cell.", "The remaining notes are on the crystal's structure and ground state.", "In a crystal of molecules, the gap in r²SCAN+rVV10 was typically 35 to 45% narrower than by G₀W₀ in our tests."], "structure": {"cell": {"a": 8.051, "b": 8.07, "c": 9.014, "alpha": 81.79, "beta": 77.78, "gamma": 70.93}, "sites": [["Pd", "1a", 0, 0, 0], ["C", "2i", 0.0883, 0.216, 0.6426], ["C", "2i", 0.068, 0.6578, 0.3381], ["C", "2i", 0.2158, 0.3752, 0.9086], ["C", "2i", 0.2436, 0.788, 0.6468], ["C", "2i", 0.3342, 0.2096, 0.8319], ["C", "2i", 0.3478, 0.8891, 0.6999], ["C", "2i", 0.4549, 0.2529, 0.6871], ["C", "2i", 0.4722, 0.7726, 0.8062], ["P", "2i", 0.195, 0.0829, 0.7959], ["H", "2i", 0.1296, 0.4639, 0.833], ["H", "2i", 0.133, 0.3439, 1.0142], ["H", "2i", 0.1617, 0.8666, 0.5642], ["H", "2i", 0.1555, 0.7445, 0.7426], ["H", "2i", 0.2995, 0.4459, 0.9351], ["H", "2i", 0.3379, 0.6719, 0.5936], ["H", "2i", 0.3774, 0.3301, 0.6008], ["H", "2i", 0.3962, 0.731, 0.9123], ["H", "2i", 0.4164, 0.1229, 0.9115], ["H", "2i", 0.4276, 0.939, 0.6007], ["H", "2i", 0.4406, 0.1619, 0.1658], ["H", "2i", 0.4427, 0.3446, 0.2507], ["H", "2i", 0.4689, 0.6692, 0.2853], ["H", "2i", 0.4484, 0.8646, 0.3611], ["Cl", "2i", 0.19, 1.0011, 0.1589], ["F", "2i", 0.1721, 0.1875, 0.497], ["F", "2i", 0.1461, 0.5628, 0.4497], ["F", "2i", 0.1637, 0.6123, 0.2049]], "relaxed_in": "r²SCAN+rVV10", "starting_structure": "a measured one from the Crystallography Open Database"}, "values": {"refractive_index_at_long_wavelengths": 1.68, "electronic_permittivity": 2.82, "refractive_index_at_589_nm": 1.71, "refractive_index_at_589_nm_by_polarisation": {"at 18° from b": 1.65, "at 35° from c": 1.72, "at 36° from a": 1.75}, "birefringence_at_long_wavelengths": 0.083, "birefringence_at_589_nm": 0.101, "abbe_number": 31, "onset_of_direct_absorption_at_1_per_μm_eV": 4.29, "onset_above_band_gap_eV": 0.3, "onset_of_direct_absorption_at_10_per_μm_eV": 4.49, "direct_absorption_at_589_nm_per_μm": 0, "efficiency_of_an_ideal_solar_cell_0.5_μm_thick_by_direct_absorption_percent": 0.0}, "ground_state": {"method": "r²SCAN+rVV10", "program": "dft", "energy_above_hull_meV_per_atom": 191, "magnetic_order": "none"}, "notes_on_the_results": {"notes": ["Every transition is moved up by 1.23 eV, which makes the least direct gap 4.02 eV, as in HSE06. The band gap in HSE06 is 3.99 eV, and without phonons nothing is absorbed between the two.", "The transition across r²SCAN+rVV10's least direct gap, at the zone-boundary point k = (0.5, 0, 0.5), is forbidden or nearly so: its Kane energy 2|p|²/m is under 0.01 eV. The first transition at that point whose mean Kane energy is 1 eV or more lies 1.95 eV higher.", "Some polarisation reaches 1 per μm at 4.24 eV, and each has done so by 5.47 eV. But they don't all reach it at once until 5.99 eV.", "Up to 11 eV, the mean ε₂, smoothed by 0.1 eV, has 5 peaks, of which the lowest in energy and the most prominent are 2.3 at 4.6 eV, 3.6 at 6.0 eV, 2.9 at 6.5 eV and 1.0 at 7.0 eV.", "The remaining notes are on the crystal's structure and ground state.", "Its volume ends 6% smaller than in the measured structure from which it began. The calculation leaves out thermal and zero-point expansion."]}, "run_times": {"this_property": ["HSE06 single point with band energies (55 atoms, 3×3×3 k-mesh, bands at 9 k-points): 56 s on 32 vCPUs (Intel Xeon).", "r²SCAN+rVV10 single point with independent-particle optics (55 atoms, 36 k-points, 225 bands, k·p interpolation between the k-points): 37 s on 16 vCPUs (AMD EPYC).", "r²SCAN+rVV10 single point with independent-particle optics (55 atoms, 36 k-points, 1 k-point for the optics, 82 empty bands): 16 s on 16 vCPUs (AMD EPYC).", "Together these used 44 vCPU-minutes."]}}